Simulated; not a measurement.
{"formula": "Hf4AuGa3", "space_group": "Pmm2", "property": "optical response and colour of a metal", "method": {"name": "r²SCAN", "program": "dft", "known_error": "In our tests on 21 metals, its reflectance near 633 nm missed the measured one by 4 percentage points in the median, but by 19 to 28 in copper, TiN and AuAl₂, and in an earlier test by 38 in VN."}, "notes": ["The spectrum is that of independent particles, without local fields or spin–orbit coupling. The free electrons' damping isn't calculated, but taken as 0.1 eV. The transitions between bands are smeared by 0.1 eV, and their lifetimes, which would smooth peaks and dips, are left out.", "A reflectance is a flat surface's at normal incidence, and the colour is that of its mirror reflection in daylight. They and ε are means over polarisations. The film is free-standing and has that mean ε, and the sunlight is AM1.5G. The sphere is far smaller than the wavelength, and a value for a range is a mean over photon energy.", "The lowest plasmon is taken as the first energy at which ε₁ rises through zero with an ε₂ under 2, or under 5 if that zero is sharp. The strongest peak of energy loss can lie far higher. Over 8 eV ε₁ often grazes zero, so the plasmon can be many eV wide, and another zero could have counted. Its energy hasn't been tested against measurement."], "structure": {"cell": {"a": 3.857, "b": 3.841, "c": 10.233}, "sites": [["Hf", "1a", 0, 0, 0], ["Hf", "1b", 0, 0.5, 0.281], ["Hf", "1c", 0.5, 0, 0.4872], ["Hf", "1d", 0.5, 0.5, 0.7863], ["Au", "1a", 0, 0, 0.7211], ["Ga", "1b", 0, 0.5, 0.5497], ["Ga", "1c", 0.5, 0, 0.2178], ["Ga", "1d", 0.5, 0.5, 0.0568]], "relaxed_in": "r²SCAN", "starting_structure": "a calculated one from the Alexandria database"}, "values": {"unscreened_plasma_energy_of_free_electrons_eV": 3.61, "least_unscreened_plasma_energy_over_polarisations_eV": 2.04, "polarisation_of_plasmon_and_onset": "along b", "lowest_plasmon_eV": 15.27, "interband_onset_eV": null, "reflectance_percent": {"450 nm": 38, "550 nm": 45, "633 nm": 52, "650 nm": 53}, "permittivity_at_633_nm": {"ε1": -2.5, "ε2": 15}, "interband_ε2": {"0.5 eV": 55, "0.75 eV": 46, "1 eV": 33, "1.25 eV": 24, "1.5 eV": 18, "2 eV": 14, "3 eV": 9.7, "5 eV": 9.6}, "plasmonic_quality_−ε1/ε2_at_633_nm": 0.17, "colour_CIELAB": {"L*": 73, "a*": 3, "b*": 9, "C*": 10}, "sunlight_absorbed_by_an_opaque_piece_percent": 46, "daylight_through_a_10_nm_film_percent": 36, "width_of_hyperbolic_range_eV": 0.0, "absorption_of_a_small_sphere_in_water_um2_per_um3": {"400 to 700 nm": 19, "700 to 1350 nm": 6.7}, "mean_interband_ε2_from_800_to_2500_nm": 33}, "ground_state": {"method": "r²SCAN", "program": "dft", "energy_above_hull_meV_per_atom": 59, "magnetic_order": "none"}, "notes_on_the_results": {"notes": ["The free electrons' plasma energy is 3.61 eV (3.5 along a, 4.7 along b and 2.0 along c). The plasmon is given for light polarised along b, where the crystal conducts best. That polarisation's ε₁ first rises through zero at 1.83 eV, but with an ε₂ of 12 that is too damped to count as a plasmon. The lowest zero that is sharp, or has little loss, is the plasmon at 15.27 eV.", "Up to 8 eV, the mean ε₂ of the transitions between bands has a local peak of 12 at 6.3 eV. For light polarised along b, the ε₂ of the transitions between bands is already over 1 at 0.3 eV, the lowest energy that is looked at, so no onset is given. A clear window, in which it stays under 1 just above the plasmon, is looked for only where the plasmon lies under 5 eV.", "At 633 nm, by axis, ε is −2.3 + 17i along a, 0.67 + 12i along b and −5.9 + 16i along c. Depending on the polarisation, it reflects 54% along a, 44% along b and 58% along c, a contrast of 14 points.", "The absorption of a small sphere of it in water has no strong, clear peak between 0.5 and 5 eV. The sphere's plasmon needs ε₁ near −3.5 and a small ε₂.", "From 1.84 eV to 2.56 eV, ε₁ is negative for one polarisation and positive for another, and that is the widest of several such stretches. But to count as hyperbolic it has to be larger in size than ε₂ in both, and no such range is 0.05 eV wide. Within that stretch it comes nearest at 2.27 eV, where ε is 0.04 + 12i along a, 2.4 + 11i along b and −2.2 + 10i along c."]}, "run_times": {"this_property": ["r²SCAN single point with independent-particle optics (8 atoms, 384 k-points, 192-point k-mesh for the optics, 149 bands, k·p interpolation between the k-points): 1.9 min on 4 vCPUs (AMD EPYC)."]}}